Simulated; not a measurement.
{"formula": "Ni2ZnGa", "space_group": "P4/mmm", "property": "optical response and colour of a metal", "method": {"name": "r²SCAN", "program": "dft", "known_error": "In our tests on 21 metals, its reflectance near 633 nm missed the measured one by 4 percentage points in the median, but by 19 to 28 in copper, TiN and AuAl₂, and in an earlier test by 38 in VN."}, "notes": ["The spectrum is that of independent particles, without local fields or spin–orbit coupling. The free electrons' damping isn't calculated, but taken as 0.1 eV. The transitions between bands are smeared by 0.1 eV, and their lifetimes, which would smooth peaks and dips, are left out.", "A reflectance is a flat surface's at normal incidence, and the colour is that of its mirror reflection in daylight. They and ε are means over polarisations. The film is free-standing and has that mean ε, and the sunlight is AM1.5G. The sphere is far smaller than the wavelength, and a value for a range is a mean over photon energy.", "The lowest plasmon is taken as the first energy at which ε₁ rises through zero with an ε₂ under 2, or under 5 if that zero is sharp. The strongest peak of energy loss can lie far higher. Over 8 eV ε₁ often grazes zero, so the plasmon can be many eV wide, and another zero could have counted. Its energy hasn't been tested against measurement."], "caution": "The crystal's structure or ground state is in some doubt; see the notes after the results.", "values": {"unscreened_plasma_energy_of_free_electrons_eV": 6.67, "least_unscreened_plasma_energy_over_polarisations_eV": 6.43, "polarisation_of_plasmon_and_onset": "none, as they are those of the mean ε", "lowest_plasmon_eV": 14.76, "interband_onset_eV": null, "reflectance_percent": {"450 nm": 39, "550 nm": 48, "633 nm": 54, "650 nm": 56}, "permittivity_at_633_nm": {"ε1": -4.6, "ε2": 11}, "interband_ε2": {"0.5 eV": 27, "0.75 eV": 8.9, "1 eV": 7.9, "1.25 eV": 9.7, "1.5 eV": 12, "2 eV": 9.9, "3 eV": 5.8, "5 eV": 8.3}, "plasmonic_quality_−ε1/ε2_at_633_nm": 0.44, "colour_CIELAB": {"L*": 75, "a*": 2, "b*": 11, "C*": 11}, "sunlight_absorbed_by_an_opaque_piece_percent": 38, "daylight_through_a_10_nm_film_percent": 42, "width_of_hyperbolic_range_eV": 0.0, "absorption_of_a_small_sphere_in_water_um2_per_um3": {"400 to 700 nm": 27, "700 to 1350 nm": 7.1}, "mean_interband_ε2_from_800_to_2500_nm": 11}, "structure": {"cell": {"a": 4.01, "c": 2.921}, "sites": [["Ni", "2e", 0, 0.5, 0.5], ["Zn", "1a", 0, 0, 0], ["Ga", "1c", 0.5, 0.5, 0]], "relaxed_in": "r²SCAN", "starting_structure": "a calculated one from the Open Quantum Materials Database"}, "ground_state": {"method": "r²SCAN", "program": "dft", "energy_above_hull_meV_per_atom": 11, "magnetic_order": "none"}, "notes_on_the_results": {"notes": ["The free electrons' plasma energy is 6.67 eV (6.4 across c and 7.1 along c). The mean ε₁ first rises through zero at 2.59 eV, but with an ε₂ of 8.2 that is too damped to count as a plasmon. The lowest zero that is sharp, or has little loss, is the plasmon at 14.76 eV.", "Up to 8 eV, the mean ε₂ of the transitions between bands has local peaks of 12 at 1.6 eV and 20 at 4.2 eV. It is already over 1 at 0.3 eV, the lowest energy that is looked at, so no onset is given. A clear window, in which it stays under 1 just above the plasmon, is looked for only where the plasmon lies under 5 eV.", "At 633 nm, depending on the polarisation, it reflects 53% across c and 56% along c, a contrast of 3 points.", "Between 0.5 and 5 eV, a small sphere of it in water absorbs with its most prominent peak at 2.96 eV, where its cross-section for each volume is 36 μm² per μm³ and ε is −0.99 + 6.6i for the polarisation that absorbs most. By 5 eV that cross-section has risen further, to 53. The sphere's plasmon needs ε₁ near −3.5 and a small ε₂.", "From 2.61 eV to 3.04 eV, ε₁ is negative for one polarisation and positive for another, and that is the widest of several such stretches. But to count as hyperbolic it has to be larger in size than ε₂ in both, and no such range is 0.05 eV wide. Within that stretch it comes nearest at 2.95 eV, where ε is 1.0 + 6.1i across c and −1.1 + 6.7i along c.", "The remaining notes are on the crystal's structure and ground state.", "The crystal's relaxation began in space group Cmmm with 4 atoms in the primitive cell, and ended within 0.03 Å of the higher symmetry of space group P4/mmm.", "Another structure of this formula, one from the Materials Project in space group Fm-3m, lies 8 meV per atom below the crystal."]}, "run_times": {"this_property": ["r²SCAN single point with independent-particle optics (4 atoms, 1,296 k-points, 648-point k-mesh for the optics, 58 bands, k·p interpolation between the k-points): 31 s on 4 vCPUs (Intel Xeon)."]}}